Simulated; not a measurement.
{"fragment": "SiClOC(CH3)(CHC(CH3)(O))", "formula": "SiC5H7O2Cl", "face": "NiSi(111)", "about": "Part of a network of reactions for the thermal atomic layer deposition of NiSi on itself. The slab was cut from the crystal at rev-vdW-DF2's lattice (a = 5.156, b = 3.364, c = 5.600 Å), and is 8.2 Å thick, with its lowest 57% of atoms held and Ni and Si outermost. In rev-vdW-DF2 it had the lowest surface energy, by only 1 to 3%, of 39 endings of 9 low-index faces that aren't polar, each in its smallest cell, at chemical potentials midway between those of the film's equilibria with its two neighbouring solids. In rev-vdW-DF2's tests of this slab with Cl, CO and an adatom, a finer k-mesh than the energies' moved an energy of adsorption by up to 0.01 eV (0.8%), a wider cell (where the site was the same) by 0.009 eV (0.7%), and more held layers by 0.03 eV (2.3%), where the percentages are of those energies' mean size.", "method": "Plane-wave PAW DFT. rev-vdW-DF2 made the structures and vibrations, from starts that learned potentials proposed, and r²SCAN+rVV10, optB88-vdW and RPBE are single points on those structures. optB88-vdW is close kin to rev-vdW-DF2, so their agreement shows little, and RPBE has no dispersion, so it binds large fragments too weakly. A star marks what is adsorbed. Each fragment is alone in its cell on a clean face, where a film that grows is crowded and rough. Energies are electronic, with no zero-point energy unless they say so. The slab is Ni42Si48, with its lowest 51 atoms held, in a cell of 1.16 nm² by 25 Å, with a dipole correction. Its k-mesh is 2×2 shifted for structures and 3×3 shifted for energies, which are extrapolated from a Gaussian smearing of 0.2 eV. Each energy had a search for lower electronic states. rev-vdW-DF2's also tested for a magnet, and the other methods have spin only where it found one. Free molecules and solids were relaxed in rev-vdW-DF2 too, in cells and meshes of their own, and each method has one cutoff for them and the slab. Atoms count as bonded within 1.22 times the sum of their covalent radii plus 0.1 Å, and hollows of different stacking aren't told apart. Wavenumbers are with the slab held still, so by the reduced mass the stretch of a bond to one of its atoms is too low, by up to about half where that atom is much the lighter.", "search": "The learned potential PET-MAD relaxed 112 starts, which were made by docking it at random sites. It then tried 96 changes to the lowest. Another learned potential relaxed 144 more starts. DFT relaxed 3 of the proposed structures.", "known_errors": ["Against 9 binding energies of H, O and small molecules on Ru, Rh and Ir, derived from measurements, the mean absolute error was 0.33 eV (29% of the mean size) in rev-vdW-DF2, 0.49 (43%) in r²SCAN+rVV10, 0.33 (29%) in optB88-vdW and 0.29 (25%) in RPBE. In rev-vdW-DF2, all of them were too strong. RPBE's error is mostly that of NH₃ and two alkanes, which it binds too weakly or not at all. In rev-vdW-DF2, 7 differences between them of over 0.2 eV (0.61 on average) were 25% off, and 100% had the right sign. So rev-vdW-DF2 missed our pass mark (0.2 eV and 25%, with differences under 50% off and 85% right in sign). Trends between faces are barely tested. No measured case had a halogen, a precursor or a large ligand, or was on Mo or a compound.", "A random 75 early fragments were searched again, about three times as hard and from another seed. In rev-vdW-DF2 that found a state over 0.1 eV lower (3% of a mean formation energy) in 6 of them, by at most 0.8 eV. The larger ones among them had had about 50 to 65 starts on PET-MAD, where later ones have 112."], "first_starts_that_became_something_else_on_PET-MAD": {"cyclo[C(CH3)CHC(CH3)OSiClO]*": 13, "SiOC(CH3)(CHC(CH3)(O))* + Cl*": 8, "acac* + SiCl*": 3, "cyclo[C(CH3)(O)CHC(CH3)OSiCl]*": 3, "others": 6}, "formation_energy_eV": {"reaction": "5 CH4(g) + 2 H2O(g) + SiH4(g) + HCl(g) → SiClOC(CH3)(CHC(CH3)(O))* + 11 H2(g)", "rev-vdW-DF2": 1.71, "r²SCAN+rVV10": 2.0, "optB88-vdW": 1.55, "RPBE": 4.65, "range": "3.10 eV, 125% of their mean size (0.45 eV without RPBE)", "signs": "agree"}, "in_rev-vdW-DF2": {"bonded": "C to 1 Si (×3); O to 1 Si; Si to 2 Si", "bonds_to_the_slab_Å": {"C5–Si(s)": [1.98], "O6–Si(s)": [1.69], "C7–Si(s)": [1.96], "C9–Si(s)": [2.01], "Si15–Si(s)": [2.34, 2.49]}, "own_bonds_Å": {"C1–C5": 1.52, "C5–O6": 1.47, "C5–C7": 1.57, "C7–C9": 1.57, "C9–C10": 1.52, "C9–O14": 1.46, "O14–Si15": 1.65, "Si15–Cl16": 2.08}, "bader_charge_e": -2.48, "bader_charges_e": {"C1": 0.04, "C5": -0.12, "O6": -1.28, "C7": -0.6, "C9": -0.07, "C10": 0.03, "O14": -1.32, "Si15": 1.5, "Cl16": -0.74}, "work_function_eV": {"clean": 4.92, "with_it": 4.89}, "largest_move_of_a_slab_atom_Å": 0.42, "poses_and_their_eV_above_it_on_the_structures_mesh": [["C to 1 Si (×3); O to 1 Si; Si to 2 Si", 0.0], ["O to 1 Si; C to 1 Ni; C to 1 Si; Si to 1 Ni and 1 Si", 0.22], ["C to 1 Si (×3); O to 1 Ni and 1 Si; Si to 2 Ni and 1 Si", 0.6]], "structure_Å": "C1 0.00 0.00 2.62; H2 -1.09 -0.05 2.64; H3 0.40 -0.40 3.56; H4 0.29 1.06 2.55; C5 0.60 -0.74 1.43; O6 2.01 -0.32 1.44; C7 0.57 -2.31 1.45; H8 1.24 -2.64 2.27; C9 -0.77 -3.12 1.60; C10 -1.83 -2.53 2.52; H11 -2.24 -1.60 2.13; H12 -1.41 -2.36 3.53; H13 -2.66 -3.26 2.61; O14 -0.42 -4.39 2.22; Si15 -0.44 -5.93 1.62; Cl16 -0.37 -7.09 3.35; Si(s) -0.27 -0.30 -0.29; Si(s) 2.80 0.11 0.01; Si(s) 1.43 -2.81 -0.24; Si(s) -1.48 -3.49 -0.24; Si(s) -1.95 -6.92 -0.08; Si(s) 1.20 -6.08 -0.04"}, "run_times": ["a search for a fragment's poses with the learned potential PET-MAD (106 atoms): 1,034 s on 16 vCPUs (AMD EPYC).", "relaxations with a learned potential, and not DFT (106 atoms): 43 s on one shared H100.", "rev-vdW-DF2 relaxation of a slab, 4 runs (90 to 106 atoms): 40 to 413 s each on 16 vCPUs (AMD EPYC, Intel Xeon).", "rev-vdW-DF2 single point on a slab, with a search for lower electronic states, 3 runs (90 to 106 atoms): 27 to 255 s each on 16 vCPUs (AMD EPYC).", "r²SCAN+rVV10 single point on a slab, with a search for lower electronic states, 2 runs (90 to 106 atoms): 126 to 144 s each on 16 vCPUs (AMD EPYC).", "optB88-vdW single point on a slab, with a search for lower electronic states, 2 runs (90 to 106 atoms): 44 to 49 s each on 16 vCPUs (AMD EPYC).", "RPBE single point on a slab, with a search for lower electronic states, 2 runs (90 to 106 atoms): 29 to 47 s each on 16 vCPUs (AMD EPYC).", "rev-vdW-DF2 force constants of an adsorbate by finite differences in the DFT code, 3 runs (106 atoms): 401 to 841 s each on 16 vCPUs (AMD EPYC)."]}